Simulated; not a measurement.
{"step": "Si• + H₂O → Si–OH + H", "site": "a dangling bond on Si, backed by two O and one Si", "place": "1.4 Å into the amorphous SiO₂ from interface 1, strained Si₀.₇₅Ge₀.₂₅(110) under SiO₂", "stack": "SiO₂ on strained Si₀.₇₅Ge₀.₂₅(110)", "series": ["a molecule that passivates one dangling bond and frees an H atom (at H123, a dangling bond on Si, backed by two O and one Si) in a stack of SiO₂ on strained Si₀.₇₅Ge₀.₂₅(110), by the molecule", "the step X• + H₂O → X–OH + H (X is the site's own atom), at the dangling bonds in a stack of SiO₂ on strained Si₀.₇₅Ge₀.₂₅(110)", "X• + H₂O → X–OH + H (X is the site's own atom), at the dangling bond that H123 leaves in a stack of SiO₂ on Si(110), and in stacks of the same bonding, by the channel's share of Ge"], "model": "The clean cell has 231 atoms and is 10.9 × 11.5 Å in the plane. It repeats 19 Å of Si₀.₇₅Ge₀.₂₅ and 12 Å of amorphous SiO₂, with no vacuum. In the plane the Si₀.₇₅Ge₀.₂₅ has r²SCAN's lattice constant of Si (a = 5.444 Å). The alloy has its share of Ge in each plane, at random, but its atoms that bond to the film's anions are all Si, and so are those that bear H. Its band edges are those of a 16-atom cell, which in r²SCAN lay within 0.06 eV (about 10% of the gap) of the mean of six random 64-atom ones. The film is one small, fully bonded network of about 2.3 g/cm³, which stands in for the glass. The channel's atoms with one, two and three bonds to O number 10, 1 and 0 at interface 1, and 10, 0 and 0 at interface 2. The cell has the bonds of a model of SiO₂ on Si(110). That is one of 48 networks that were annealed by switching bonds under a model of springs, with six H atoms on chosen sorts of site. The learned potential PET-MAD relaxed the lowest, and r²SCAN chose among eight for a low energy, a clean gap, a small field in the channel and a usual density. The cell was aged until 47 anneals and pushes with PET-MAD proposed nothing that r²SCAN put 0.01 eV lower. r²SCAN then relaxed its atoms and its period. A real interface has many local structures, and this is only one.", "method": "Plane-wave PAW DFT in our DFT code, with waves that fade out about a cutoff of 510 eV and end at 561, the one k-point (¼, ¼, ¼) and 0.01 eV of Gaussian smearing. A model of springs sketched routes for this step, with its possible partners and the sides from which they meet. PET-MAD and another learned potential followed those, and proposed 8 routes. The meta-GGA r²SCAN took a single point at each one's top, and relaxed the ends of the lowest 5, with all atoms free in a fixed lattice. It ran a climbing-image nudged elastic band of five inner images on 3 of them, and the one with about the lowest top is given, with a preference for the named bonds and for low ends. The screened hybrid HSE06 then relaxed that route's ends and band again. The values in the double range-separated hybrid HISS and the long-range corrected hybrid LC-ωPBE are single points on HSE06's structures. The values in r²SCAN+rVV10 and the GGA RPBE are single points on r²SCAN's structures. The periodic images of each stage's fitted dipole are removed by this study's own model of layered dielectrics. Every functional's start, top and end were solved with a search for lower electronic states. This is one step at one site of one model, and another mechanism can be lower. The energies have no vibrations, tunnelling or temperature.", "known_errors": "Against 10 measured activation energies of H₂'s reaction with dangling bonds and of the H's loss, with zero-point terms, HSE06 was 0.35 eV off on average (16% of their size). That missed our marks, but beat predicting no change between like cases. The others' mean misses were: HISS 0.36 eV (17%), r²SCAN 0.39 eV (18%). At the Si and Ge of a channel, its barriers counted from H₂ in the gas were on average 0.33 eV too low (21%), and its energies to free an H atom 0.48 eV too high (18%). Some of the measured barriers count from H₂ dissolved in the oxide, which could move that first error by 0.1 eV (6%) either way. Those are all in Si, SiGe, SiC or SiO₂, and no other material's, passivant's or step's energy was checked. In 162 cases drawn at random, a wider search from another seed found a top over 0.1 eV lower in r²SCAN for 11, by up to 1.05 eV (65% of its barrier). In 124 cases, VASP's r²SCAN barrier on the same structures differed by 0.01 eV on average (0.9%). A site alone was relaxed once from the clean stack's structure, with no search for lower forms. ", "notes": ["In HSE06 and r²SCAN the H that is given off ends bonded to Si113, and not as a free atom.", "In HSE06 and r²SCAN the program warned that an end may lie above its minimum, which would make the barrier from it too low.", "In HSE06 the path passes a well of at least 0.40 eV, so it is more than one step, and only one of its tops was climbed.", "In HSE06 the path dips at least 0.34 eV under its start on that side of the top, so the barrier from that dip is higher.", "In r²SCAN the path passes a well of at least 0.34 eV, so it is more than one step, and only one of its tops was climbed.", "In r²SCAN the path dips at least 0.23 eV under its start on that side of the top, so the barrier from that dip is higher."], "conventions": "The reaction energy is the end's less the start's. Each is this route's own local minimum, with the reactants or the products side by side, and their lowest form can lie well under it. Atoms keep their numbers in the clean stack, but for added ones and the site's own H, which follow those, and z runs across the layers. Each near atom is given in one periodic image, so a bond may cross the cell's edge. An IAO charge is an atom's charge in our DFT code's intrinsic atomic orbitals.", "bonds_in_HSE06": {"broken": ["O232–H234"], "formed": ["Si113–H234", "Si122–O232"]}, "barrier_eV": {"HSE06": 0.48, "HISS": 0.59, "LC-ωPBE": 0.59, "r²SCAN": 0.4, "r²SCAN+rVV10": 0.4, "RPBE": 0.46}, "reverse_barrier_eV": {"HSE06": 1.06, "HISS": 1.17, "LC-ωPBE": 1.13, "r²SCAN": 1.07, "r²SCAN+rVV10": 1.06, "RPBE": 0.99}, "reaction_energy_eV": {"HSE06": -0.58, "HISS": -0.58, "LC-ωPBE": -0.54, "r²SCAN": -0.67, "r²SCAN+rVV10": -0.65, "RPBE": -0.53}, "eV over the neutral dangling bond alone and H₂O in the gas": {"start": {"HSE06": -0.1, "HISS": -0.16, "LC-ωPBE": -0.07, "r²SCAN": -0.3, "r²SCAN+rVV10": -0.5, "RPBE": 0.35}, "top": {"HSE06": 0.39, "HISS": 0.43, "LC-ωPBE": 0.52, "r²SCAN": 0.1, "r²SCAN+rVV10": -0.1, "RPBE": 0.81}, "end": {"HSE06": -0.68, "HISS": -0.74, "LC-ωPBE": -0.61, "r²SCAN": -0.97, "r²SCAN+rVV10": -1.15, "RPBE": -0.18}}, "agreement_of_the_functionals": {"spread_of_the_barrier": "0.19 eV, or 40% of HSE06's barrier", "all_give_the_reaction_energy_one_sign": true}, "paths": {"HSE06": {"distance_along_it_angstrom": [0.0, 2.42, 4.77, 7.16, 9.57, 10.81, 12.34], "uncorrected_energy_eV": [0.0, 0.01, 0.06, -0.05, -0.34, 0.49, -0.58], "lengths_angstrom": {"Si113–H234": [5.15, 5.37, 4.83, 3.7, 2.91, 2.04, 1.6], "Si122–O232": [3.41, 3.53, 2.19, 1.85, 1.82, 1.73, 1.63], "O232–H234": [0.97, 0.97, 0.97, 0.97, 0.99, 1.29, 2.99]}}, "r²SCAN": {"distance_along_it_angstrom": [0.0, 2.63, 5.09, 7.81, 10.75, 11.87, 13.39], "uncorrected_energy_eV": [0.0, 0.08, 0.12, -0.04, -0.23, 0.41, -0.67], "lengths_angstrom": {"Si113–H234": [5.09, 5.3, 4.91, 3.71, 3.09, 2.06, 1.6], "Si122–O232": [3.36, 3.48, 2.45, 1.86, 1.82, 1.74, 1.64], "O232–H234": [0.97, 0.97, 0.97, 0.97, 0.97, 1.29, 2.97]}}}, "hydrogen's_vibrations_in_r²SCAN": {"moving_atoms_with_all_others_held": ["H234"], "harmonic_modes_per_cm": {"start": [613, 1228, 3505], "top": ["1185i", 751, 941], "end": [464, 556, 1549]}, "zero_point_energy_to_add_eV": {"barrier": {"H": -0.227, "D": -0.16}, "reverse_barrier": {"H": -0.054, "D": -0.038}, "reaction_energy": {"H": -0.172, "D": -0.122}}}, "rates": {"about": "Estimates as (kT/h) exp(−barrier/kT), with any zero-point term above, and with no entropy or tunnelling. They are for atoms that already lie as at that end, so the supply of a reactant isn't in them. A barrier under 0.15 eV has none, nor has a path with no top between its ends, or an end that is held or that lies over a dip. The isotope ratio is from the harmonic partition functions of the modes above. An error of 0.1 eV is a factor of 18 at 125 °C, and of 6 at 400 °C.", "reverse at 125 °C": {"log10_per_second": {"HSE06": 0.2, "HISS": -1.2, "LC-ωPBE": -0.7, "r²SCAN": 0.1, "r²SCAN+rVV10": 0.2, "RPBE": 1.1}, "spread_in_decades": 2.3, "rate_over_that_with_D_for_every_moving_H": 1.9}, "reverse at 400 °C": {"log10_per_second": {"HSE06": 5.6, "HISS": 4.8, "LC-ωPBE": 5.1, "r²SCAN": 5.5, "r²SCAN+rVV10": 5.6, "RPBE": 6.1}, "spread_in_decades": 1.3, "rate_over_that_with_D_for_every_moving_H": 1.6}}, "electrons_in_HSE06": {"gap of Si₀.₇₅Ge₀.₂₅, eV": 0.9, "start": {"iao_charges": {"O232": -0.75, "H233": 0.39, "H234": 0.39, "Si122": 1.03}, "hirshfeld_spins": {"Si122": 0.55, "Si113": 0.13}, "localised orbitals over the valence edge of Si₀.₇₅Ge₀.₂₅": [{"eV": -0.25, "spin": "up", "filling": 1.0, "largest_shares": {"Si122": 0.36, "Si113": 0.14, "O228": 0.05}}]}, "top": {"iao_charges": {"O232": -0.71, "H233": 0.42, "H234": 0.19, "Si122": 1.44}, "hirshfeld_spins": {"H234": 0.17, "O232": 0.13, "Si113": 0.12, "Ge105": 0.1}, "localised orbitals over the valence edge of Si₀.₇₅Ge₀.₂₅": [{"eV": 0.72, "spin": "up", "filling": 1.0, "largest_shares": {"H234": 0.22, "Ge105": 0.11, "O232": 0.09, "Si113": 0.08}}]}, "end": {"iao_charges": {"O232": -0.84, "H233": 0.41, "H234": -0.06, "Si122": 1.51}, "hirshfeld_spins": {"Ge105": 0.15, "H234": 0.14, "Si117": 0.12, "Si113": 0.11}, "localised orbitals over the valence edge of Si₀.₇₅Ge₀.₂₅": [{"eV": 0.02, "spin": "up", "filling": 1.0, "largest_shares": {"Ge105": 0.14, "H234": 0.13, "Si113": 0.1, "Si117": 0.09}}, {"eV": 0.9, "spin": "down", "filling": 0.0, "largest_shares": {"H234": 0.14, "Ge105": 0.13, "Si117": 0.09, "Si113": 0.08}}]}}, "ends_in_HSE06": {"start": [{"atom": "O232", "bonds_angstrom": {"H233": 0.959, "H234": 0.968}, "bond_angles_degrees": [105.8]}, {"atom": "H233", "bonds_angstrom": {"O232": 0.959}}, {"atom": "H234", "bonds_angstrom": {"O232": 0.968}}, {"atom": "Si122", "bonds_angstrom": {"O228": 1.617, "O189": 1.63, "Si113": 2.342}, "bond_angles_degrees": [110.4, 111.6, 113.1]}], "end": [{"atom": "O232", "bonds_angstrom": {"H233": 0.959, "Si122": 1.63}, "bond_angles_degrees": [115.4]}, {"atom": "H233", "bonds_angstrom": {"O232": 0.959}}, {"atom": "H234", "bonds_angstrom": {"Si113": 1.6}}, {"atom": "Si122", "bonds_angstrom": {"O228": 1.612, "O189": 1.621, "O232": 1.63, "Si113": 2.333}, "bond_angles_degrees": [106.0, 108.2, 108.7, 110.0, 111.3, 112.5]}]}, "near_atoms_in_HSE06_angstrom": {"start": {"H234": [0.32, 1.81, 3.1], "O232": [1.11, 2.34, 2.94], "H233": [0.81, 3.24, 2.83], "Si113": [1.34, -0.01, -1.61], "Si122": [1.94, -0.05, 0.65], "O193": [-0.79, 2.14, -0.31], "Si118": [0.1, 1.98, -1.7], "O205": [-0.71, -2.5, -0.53], "Si117": [0.22, -2.05, -1.82], "O189": [2.6, -1.46, 1.12], "O228": [2.92, 1.18, 1.03], "O176": [-3.26, -0.29, -0.06], "O207": [-2.66, 1.74, 1.43], "O175": [-2.39, -0.76, 2.45], "Si155": [-1.91, 2.88, 0.58], "O202": [-0.17, -1.8, 3.1], "Si130": [-1.27, -0.73, 3.63], "O163": [-0.96, 0.88, 3.8], "Si107": [-1.22, 1.91, -3.62], "Ge106": [-1.21, -1.93, -3.68], "Si108": [-2.61, 0.03, -3.48], "Si154": [3.44, 2.67, 0.69], "Si157": [3.5, -2.67, 0.55], "O177": [-1.27, 3.92, 1.64], "Si139": [-2.13, 1.75, 4.57], "O222": [3.6, 3.49, 2.06], "O194": [-2.28, 3.2, 3.92], "H129": [1.89, 2.09, 4.4], "Si132": [-1.65, 4.43, 3.12], "O128": [2.39, 1.97, 5.24], "O190": [-0.28, 4.88, 3.84], "Si156": [3.68, 4.55, 3.28], "O191": [2.27, 5.24, 3.72], "Si138": [0.91, 5.88, 4.28]}, "top, those over 0.1 Å from the start": {"H234": [0.0, 0.0, 0.0], "O232": [0.42, 0.07, 1.21], "H233": [0.2, 0.94, 1.58], "Si122": [2.02, -0.03, 0.55], "O193": [-0.76, 2.28, -0.32], "O228": [2.72, 1.29, 1.13], "H129": [1.98, 1.22, 5.07], "O128": [2.39, 2.08, 4.95], "O190": [-0.3, 4.82, 3.94]}, "end, those over 0.1 Å from the start": {"H234": [-0.39, -0.13, -1.17], "O232": [0.57, 0.22, 1.65], "H233": [0.49, 1.09, 2.02], "Si113": [1.17, -0.01, -1.53], "O193": [-0.75, 2.32, -0.35], "Si118": [0.11, 2.09, -1.73], "O228": [2.85, 1.23, 0.96], "O175": [-2.27, -0.75, 2.4], "O202": [-0.12, -1.91, 3.16], "Si130": [-1.14, -0.72, 3.58], "O163": [-0.86, 0.89, 3.81], "H129": [2.0, 1.18, 5.04], "O128": [2.4, 2.04, 4.91], "O190": [-0.34, 4.78, 3.99], "Si138": [0.86, 5.8, 4.33]}}, "other_routes_in_r²SCAN": ["Its top lies 0.25 eV over the given one's.", "Its top lies 0.00 eV over the given one's."], "run_times": ["r²SCAN relaxation in our DFT code (231 atoms): 51 s on 16 vCPUs (AMD EPYC).", "r²SCAN single point with a search for lower states in our DFT code, 2 runs (230 to 231 atoms): 155 to 397 s each on 16 vCPUs (AMD EPYC, Intel Xeon).", "sketches of the reaction's routes from a model of springs: 3 s on 2 vCPUs (AMD EPYC).", "searches for saddles and their ends with a learned potential, and not DFT (233 atoms): 131 s on one shared H100.", "r²SCAN single point in our DFT code, 8 runs (233 atoms): 80 to 134 s each on 16 vCPUs (AMD EPYC, Intel Xeon 6975P-C).", "r²SCAN relaxation of a reaction's end in our DFT code, 18 runs (230 to 233 atoms): 114 to 882 s each on 16 vCPUs (AMD EPYC, AMD EPYC 9755, AMD EPYC 9R45, Intel Xeon, Intel Xeon 6975P-C).", "search of the reaction's routes with the learned potential PET-MAD (233 atoms): 906 s on 16 vCPUs (AMD EPYC).", "r²SCAN elastic band in our DFT code, 3 runs (233 atoms): 2,386 to 7,934 s each on 32 vCPUs (AMD EPYC, Intel Xeon).", "r²SCAN relaxation of a reaction's end in our DFT code (233 atoms): 16 s on one H100.", "r²SCAN single point with a search for lower states in our DFT code, 3 runs (233 atoms): 14 to 15 s each on one H100.", "HSE06 relaxation in our DFT code (231 atoms): 279 s on 16 vCPUs (AMD EPYC).", "HSE06 single point with a search for lower states in our DFT code, 2 runs (230 to 231 atoms): 31 to 38 s each on one H200.", "HSE06 relaxation of a reaction's end in our DFT code, 2 runs (233 atoms): 25 to 33 s each on one H100.", "HSE06 elastic band in our DFT code (233 atoms): 365 s on one H100.", "HSE06 single point with a search for lower states in our DFT code, 3 runs (233 atoms): 36 to 46 s each on one H100.", "HSE06 relaxation of a reaction's end in our DFT code (230 atoms): 17 s on one H200.", "HISS single point with a search for lower states in our DFT code, 3 runs (233 atoms): 48 to 59 s each on one H100.", "HISS single point with a search for lower states in our DFT code, 2 runs (230 to 231 atoms): 48 to 55 s each on one H200.", "RPBE single point with a search for lower states in our DFT code, 3 runs (233 atoms): 12 to 13 s each on one H100.", "RPBE single point with a search for lower states in our DFT code, 2 runs (230 to 231 atoms): 116 to 192 s each on 16 vCPUs (AMD EPYC).", "r²SCAN+rVV10 single point with a search for lower states in our DFT code, 3 runs (233 atoms): 14 to 16 s each on one H100.", "r²SCAN+rVV10 single point with a search for lower states in our DFT code, 2 runs (230 to 231 atoms): 125 to 312 s each on 16 vCPUs (AMD EPYC, Intel Xeon).", "LC-ωPBE single point with a search for lower states in our DFT code, 3 runs (233 atoms): 80 to 101 s each on one H100.", "LC-ωPBE single point with a search for lower states in our DFT code, 2 runs (230 to 231 atoms): 74 to 93 s each on one H200.", "r²SCAN displacements of hydrogen in our DFT code, 3 runs (233 atoms): 439 to 938 s each on 16 vCPUs (Intel Xeon)."]}